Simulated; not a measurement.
{"material": "amorphous Sn₆₉Al₁₉In₁₂ oxide", "family": "amorphous oxide semiconductors", "design": {"base": "Sn", "second": "Al", "second_percent": 19, "third": "In", "third_percent": 12, "fourth": null, "fourth_percent": 0}, "nominal_atomic_percent": {"Al": 6.68, "In": 4.22, "O": 64.85, "Sn": 24.25}, "method": "One cell of this glass, which learned potentials quenched from the melt and DFT then relaxed. One cell's values scatter about the glass's. Springs kept the hot anions from pairing. So fast a quench leaves more disorder than a real glass has, and the composition may really crystallise or unmix. VASP then calculated the cells in r²SCAN+rVV10 at one k-point, without spin. A cell counts as relaxed if no force is over 0.15 eV/Å. A learned potential proposes how the ions follow a strain or a field, and directions in which it slides are pinned. That can leave one cell's modulus a fifth too high. The moduli are Voigt's averages, an upper bound. Neighbours are counted within 1.32 times the cation's usual distance to its three nearest anions, and their means are over the cations. The mean bond length averages each kind of bond's median. The formation energy is from the elements' crystals and molecules, whose runs had their own cutoff and k-meshes, with no correction. The electrons' responses are plain r²SCAN's. The spectrum is of independent electrons on a finer mesh, with the empty bands raised by HSE06's shift. Tauc's line is fitted where α is 30,000 to 200,000 per cm, and no gap is given where it ends well below the cells' lowest transitions. The index is at 633 nm, from ε∞ in a finite field, with that spectrum's dispersion.", "check_against_measurements": {"summary": "Against measurements on dense films and bulk glasses of oxides and oxynitrides, this method's mean error, and its root-mean-square error in a change, were: density 1% low and 5% (45 cases); Young's modulus 18% low and 21% (29 cases); index 1% high and 3% (34 cases); dielectric constant κ 3% low and 37% (76 cases); Tauc gap 13% low and 23% (31 cases, and 1 with no value). Over amorphous materials of all sorts, they were 1% high and 2% for 50 bond lengths, and 1% high and 13% for 53 coordination numbers. No formation energy or thermal conductivity was compared.", "properties": {"density": {"bar": "met", "least_change_taken_as_resolved": "12%"}, "Young's modulus": {"bar": "missed, with an error in a change of 21% (23% among films), against a bar of 11% and 64% for predicting no change", "least_change_taken_as_resolved": "26%"}, "refractive index": {"bar": "missed, with an error in a change of 4.1% among films, against a bar of 3.5% and 19% for predicting no change", "least_change_taken_as_resolved": "7%"}, "dielectric constant κ": {"bar": "missed, with an error in a change of 37% (45% among films), against a bar of 15% and 90% for predicting no change", "least_change_taken_as_resolved": "57%"}, "mean bond length": {"bar": "missed, with an error in a change of 2.7% among films, against a bar of 2% and 22% for predicting no change", "least_change_taken_as_resolved": "4%"}, "mean coordination number": {"bar": "missed, with an error in a change of 13% (15% among films), against a bar of 10% and 69% for predicting no change", "least_change_taken_as_resolved": "17%"}}}, "atoms_in_the_cell": {"Al": 6, "In": 4, "O": 65, "Sn": 25}, "density_g_per_cm3": 5.975, "youngs_modulus_gpa": 106.336, "mean_coordination": 5.571, "mean_bond_length_angstrom": 2.029, "formation_energy_ev_per_atom": -1.94, "bulk_modulus_gpa": 95.009, "shear_modulus_gpa": 40.479, "failures": [], "structure_from_the_learned_potential": {"cubic_cell_side_angstrom": 10.905, "positions_angstrom": {"Al": [[0.0, 9.106, 10.069], [10.288, 6.365, 0.726], [6.567, 10.088, 6.844], [3.36, 2.085, 0.974], [3.727, 6.789, 0.236], [10.588, 10.558, 1.854]], "In": [[5.806, 6.875, 8.186], [9.418, 5.949, 3.575], [9.216, 0.244, 4.87], [0.476, 8.467, 4.993]], "O": [[7.163, 8.259, 7.248], [3.963, 10.614, 9.332], [5.985, 2.338, 8.544], [6.075, 1.11, 6.216], [0.615, 3.493, 6.637], [4.027, 4.978, 10.732], [9.386, 7.992, 4.214], [7.524, 9.983, 5.34], [6.593, 5.337, 9.371], [0.048, 1.08, 8.344], [0.673, 9.79, 3.196], [1.573, 9.081, 9.18], [9.504, 4.777, 5.359], [2.678, 5.874, 1.573], [4.165, 4.591, 8.169], [6.628, 4.153, 0.674], [10.161, 7.538, 10.312], [8.697, 2.183, 5.442], [0.335, 1.343, 4.926], [9.678, 9.732, 8.911], [10.539, 10.014, 6.117], [4.058, 9.903, 3.473], [7.346, 6.257, 4.168], [4.224, 3.076, 2.114], [9.288, 10.464, 0.452], [1.593, 3.517, 9.172], [0.556, 6.361, 4.962], [7.347, 7.696, 9.873], [0.789, 9.923, 0.497], [1.89, 3.007, 0.876], [2.306, 8.283, 6.603], [5.735, 10.282, 0.695], [0.444, 1.23, 2.178], [10.0, 2.229, 10.493], [4.832, 6.865, 6.337], [7.051, 10.674, 8.492], [2.641, 1.487, 7.313], [3.407, 1.499, 4.037], [8.654, 2.216, 8.209], [6.845, 1.355, 2.714], [4.192, 7.484, 9.325], [10.151, 7.442, 7.253], [4.83, 9.885, 6.391], [5.793, 3.763, 4.052], [9.771, 3.661, 2.885], [5.4, 7.0, 1.078], [6.663, 4.573, 6.599], [2.402, 7.937, 3.959], [1.98, 6.639, 10.184], [4.55, 2.159, 10.616], [7.365, 1.198, 10.759], [5.401, 7.884, 4.028], [1.78, 5.678, 7.434], [2.42, 10.542, 5.412], [3.407, 8.486, 0.917], [2.989, 0.415, 1.32], [7.087, 9.009, 2.417], [1.51, 4.012, 3.77], [3.87, 3.165, 5.895], [10.899, 4.733, 0.32], [9.113, 10.729, 2.888], [0.129, 6.573, 2.323], [3.771, 5.469, 4.208], [8.647, 6.152, 1.389], [9.836, 4.872, 8.385]], "Sn": [[2.711, 9.958, 10.688], [2.295, 10.898, 3.287], [4.074, 0.946, 5.945], [10.749, 5.608, 6.764], [8.897, 0.63, 9.513], [3.845, 8.483, 5.266], [5.272, 3.847, 9.646], [7.033, 6.169, 0.28], [10.792, 2.907, 1.318], [1.868, 6.102, 3.362], [10.53, 3.064, 8.672], [3.5, 3.508, 3.95], [5.666, 0.597, 9.799], [7.443, 8.29, 4.276], [5.072, 8.831, 2.074], [2.428, 7.378, 8.344], [0.985, 0.474, 6.684], [2.601, 3.716, 7.395], [2.003, 4.74, 10.785], [10.516, 3.166, 4.745], [5.702, 5.516, 5.08], [8.767, 7.979, 8.531], [7.207, 2.686, 6.838], [6.238, 3.1, 2.257], [7.564, 10.822, 1.536]]}}, "structure_relaxed_by_dft": {"cubic_cell_side_angstrom": 10.876, "positions_angstrom": {"Al": [[10.857, 9.095, 10.053], [10.271, 6.346, 0.717], [6.546, 10.045, 6.826], [3.375, 2.071, 0.975], [3.726, 6.774, 0.233], [10.562, 10.523, 1.849]], "In": [[5.782, 6.804, 8.138], [9.372, 5.93, 3.552], [9.201, 0.238, 4.856], [0.461, 8.44, 4.995]], "O": [[7.135, 8.215, 7.203], [3.943, 10.605, 9.289], [5.973, 2.332, 8.505], [6.051, 1.119, 6.179], [0.6, 3.483, 6.632], [4.039, 4.965, 10.709], [9.353, 7.973, 4.201], [7.504, 9.964, 5.328], [6.611, 5.314, 9.349], [0.054, 1.074, 8.361], [0.644, 9.752, 3.205], [1.557, 9.07, 9.15], [9.465, 4.772, 5.347], [2.674, 5.85, 1.565], [4.166, 4.574, 8.158], [6.635, 4.15, 0.69], [10.139, 7.513, 10.275], [8.66, 2.184, 5.415], [0.341, 1.336, 4.941], [9.646, 9.701, 8.867], [10.495, 9.983, 6.125], [4.039, 9.889, 3.459], [7.306, 6.23, 4.139], [4.224, 3.08, 2.111], [9.28, 10.405, 0.435], [1.598, 3.5, 9.156], [0.565, 6.332, 4.951], [7.326, 7.694, 9.853], [0.798, 9.898, 0.507], [1.902, 2.984, 0.877], [2.276, 8.272, 6.588], [5.73, 10.233, 0.661], [0.481, 1.214, 2.196], [9.967, 2.23, 10.49], [4.783, 6.843, 6.311], [7.044, 10.642, 8.451], [2.642, 1.488, 7.305], [3.38, 1.5, 4.029], [8.641, 2.227, 8.168], [6.774, 1.321, 2.685], [4.191, 7.465, 9.297], [10.131, 7.426, 7.218], [4.811, 9.86, 6.383], [5.789, 3.733, 4.069], [9.719, 3.624, 2.875], [5.389, 6.987, 1.086], [6.633, 4.599, 6.591], [2.394, 7.923, 3.94], [1.976, 6.62, 10.157], [4.566, 2.149, 10.593], [7.366, 1.192, 10.716], [5.375, 7.87, 4.022], [1.789, 5.664, 7.404], [2.412, 10.508, 5.402], [3.397, 8.465, 0.909], [3.003, 0.407, 1.315], [7.077, 8.989, 2.42], [1.477, 3.987, 3.742], [3.85, 3.184, 5.873], [0.007, 4.713, 0.33], [9.089, 10.767, 2.861], [0.126, 6.559, 2.316], [3.751, 5.456, 4.174], [8.633, 6.143, 1.389], [9.829, 4.893, 8.394]], "Sn": [[2.705, 9.936, 10.652], [2.265, 10.874, 3.27], [4.059, 0.945, 5.928], [10.725, 5.59, 6.744], [8.893, 0.633, 9.468], [3.815, 8.474, 5.255], [5.284, 3.833, 9.629], [7.019, 6.166, 0.285], [10.786, 2.892, 1.333], [1.858, 6.094, 3.344], [10.499, 3.071, 8.671], [3.464, 3.498, 3.93], [5.661, 0.589, 9.758], [7.411, 8.265, 4.28], [5.06, 8.82, 2.068], [2.418, 7.365, 8.324], [0.985, 0.45, 6.697], [2.595, 3.709, 7.381], [2.017, 4.722, 10.76], [10.473, 3.153, 4.739], [5.663, 5.504, 5.055], [8.739, 7.947, 8.497], [7.177, 2.698, 6.804], [6.235, 3.097, 2.269], [7.551, 10.784, 1.516]]}}, "run_times": ["melt and quench on the learned potential PET-MAD-S 1.6 (with VASP's single points, to correct its pressure), 5 runs (97 to 102 atoms): 2,087 to 5,019 s each on 16 vCPUs (AMD EPYC, Intel Xeon).", "r²SCAN+rVV10 relaxation in VASP, 6 runs (97 to 102 atoms): 330 to 878 s each on 16 vCPUs (AMD EPYC, Intel Xeon).", "r²SCAN response to a field in VASP, 4 runs (97 to 102 atoms): 1,108 to 2,796 s each on 16 vCPUs (AMD EPYC, Intel Xeon).", "r²SCAN+rVV10 force constants in VASP, 4 runs (97 to 102 atoms): 624 to 1,252 s each on 16 vCPUs (AMD EPYC, Intel Xeon).", "r²SCAN+rVV10 elastic constants in VASP, 6 runs (97 to 102 atoms): 1,133 to 2,373 s each on 16 vCPUs (AMD EPYC, Intel Xeon).", "HSE06 levels in VASP, 4 runs (97 to 102 atoms): 191 to 351 s each on 16 vCPUs (AMD EPYC, Intel Xeon).", "r²SCAN optical spectrum in VASP, 4 runs (97 to 102 atoms): 1,393 to 2,736 s each on 16 vCPUs (AMD EPYC, Intel Xeon).", "melt and quench on the learned potential PET-MAD-S 1.6 (102 atoms): 7,027 s on 4 vCPUs (Intel Xeon)."]}